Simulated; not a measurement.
{"formula": "Y2ScRuGa3Ge2", "space_group": "Amm2", "property": "phonon-limited electrical resistivity", "method": {"name": "Harmonic phonons and their coupling to the electrons by linear response in r²SCAN, without spin–orbit coupling, and then the Boltzmann equation, whose result our own script scales to the converged plasma energy", "program": "dft", "known_error": "In our tests it gave 0.35 to 1.6 times the measured resistivities of 37 compounds, and typically 0.85 times."}, "notes": ["Y and Sc are ordered here on sites with like surroundings, over which a real sample may mix them at random. The resistivity is the ordered model's. Scattering by disorder is left out, and can far outweigh the phonons', so the disordered alloy's may be many times higher.", "The mesh of phonons stands for a supercell 12 Å wide. The electrons' smearing of 0.4 eV, with which the phonons were calculated, can hide a weak charge-density wave. For the sums over the Fermi surface, the phonons and their coupling were interpolated onto a much denser mesh.", "The resistivity that is given without an axis is the inverse of the conductivity's mean over directions, the mean free path is a mean too, and the plasma energy a root mean square.", "In our tests on 20 superconductors, λ in r²SCAN was typically 1.5 times the value inferred from experiment."], "caution": "Some of these results are doubtful; see the notes after them.", "values": {"resistivity_300K_microohm_cm": 72, "resistivity_by_axis_300K_microohm_cm": {"a": 48, "b": 110, "c": 84}, "resistivity_rise_300K_percent_per_K": 0.36, "resistivity_77K_microohm_cm": 10, "resistivity_of_8nm_wire_along_best_of_three_axes_300K_microohm_cm": 78, "current_weighted_mean_free_path_300K_nm": 6.6, "drude_lifetime_300K_fs": 18, "electronic_thermal_conductivity_by_wiedemann_franz_300K_W_per_m_K": 10, "plasma_energy_eV": 1.9, "plasma_energy_by_axis_eV": {"a": 2.4, "b": 1.6, "c": 1.8}, "root_mean_square_fermi_speed_1e6_m_per_s": 0.33, "states_of_both_spins_at_fermi_level_per_eV_per_atom": 0.25, "electron_phonon_coupling_lambda": 0.23, "transport_electron_phonon_coupling": 0.23, "phonon_energy_below_which_half_of_the_transport_coupling_lies_meV": 19, "phonon_energy_below_which_half_of_the_resistivity_at_77K_lies_meV": 16}, "structure": {"cell": {"a": 4.177, "b": 11.787, "c": 6.924}, "sites": [["Y", "4d", 0, 0.2076, 0], ["Sc", "2a", 0, 0, 0.3853], ["Ru", "2a", 0, 0, 0.7732], ["Ga", "2b", 0.5, 0, 0.0176], ["Ga", "4e", 0.5, 0.1151, 0.6714], ["Ge", "4e", 0.5, 0.1599, 0.2901]], "relaxed_in": "r²SCAN", "starting_structure": "a calculated one from the Open Quantum Materials Database"}, "ground_state": {"method": "r²SCAN", "program": "dft", "energy_above_hull_meV_per_atom": 2, "magnetic_order": "none"}, "notes_on_the_results": {"notes": ["The density of states is averaged over much less than 0.1 eV, and a mean over that range differs from it.", "In μΩ cm, the resistivity is 1207 times the transport coupling, λ_tr, over the square of the plasma energy in eV, times 0.95 for how fully 300 K excites the phonons, and times 1.01 for the rest: the current favours the states that scatter least, and the bands change within kT of the Fermi level. The rise with temperature and the value at 77 K are by Ziman's formula, which at 77 K lay 10 to 80% above the full Boltzmann equation in our tests.", "The wire is a square one along a, the best of three directions at right angles, whose walls scatter every electron diffusely. Wires in other directions may differ: in our two tests on cubic metals, they gave up to 7% more in NiAl, and about twice as much in ReO₃.", "The mean free path isn't scaled to the converged plasma energy, and its convergence with the mesh for the Fermi surface wasn't checked. With an eighth of the points on the mesh for the Fermi surface, the resistivity comes out within 1%, and the wire's differs by 1%. The full mesh's density of states is within 3% of the converged one. The phonons' own mesh wasn't refined. The phonons were calculated directly at none of the wavevectors that would double the primitive cell, so an instability there could be missed."]}, "run_times": {"this_property": ["r²SCAN single point, 2 runs (9 atoms): 14 s (48 k-points) and 48 s (480 k-points) on 4 vCPUs (Intel Xeon).", "r²SCAN relaxation (9 atoms, 224 k-points, 4 steps): 16 s on 16 vCPUs (Intel Xeon).", "r²SCAN DFPT electron–phonon coupling with its ground state, Boltzmann resistivity and Eliashberg equations (9 atoms, 243 k-points, 9-point q-mesh, 4,608-point fine k- and q-mesh): 31 min on 60 vCPUs (Intel Xeon).", "Together these used 31 vCPU-hours."]}}